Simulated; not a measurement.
{"formula": "Na6H5Cl", "space_group": "C2/m", "property": "Bader charges", "method": {"name": "r²SCAN, with Bader's analysis of the density", "program": "our DFT code", "known_error": "In our tests on over 100 crystals, our DFT code's and VASP's mean charges of an element differed by 0.01 e in the median, and by about 0.3 e at most, in perchlorates, where our DFT code's match a calculation with all the electrons."}, "notes": ["A Bader charge is not an oxidation state: in a salt it's usually smaller, and in an alloy it also counts how the atoms share the space.", "Our own script averages the atoms' charges, and gives any maximum of the density on a bond between two like atoms of a non-metal or metalloid to those atoms.", "The remaining notes are on the crystal's structure and ground state.", "The gap in r²SCAN is typically 20 to 30% too narrow, by our tests."], "structure": {"cell": {"a": 6.123, "b": 10.636, "c": 6.092, "beta": 109.39}, "sites": [["Na", "4i", 0.2319, 0, 0.769], ["Na", "8j", 0.2332, 0.18, 0.2448], ["H", "2a", 0, 0, 0], ["H", "4g", 0, 0.3301, 0], ["H", "4h", 0, 0.1669, 0.5], ["Cl", "2d", 0, 0.5, 0.5]], "relaxed_in": "r²SCAN", "starting_structure": "a calculated one from the Alexandria database"}, "values": {"mean_charges_e": {"Na": 0.84, "H": -0.82, "Cl": -0.92}, "mean_basin_volumes_Å3": {"Na": 9.9, "H": 19.1, "Cl": 32.4}}, "ground_state": {"method": "r²SCAN", "program": "our DFT code", "energy_above_hull_meV_per_atom": 30, "magnetic_order": "none"}, "run_times": {"this_property": ["Our DFT code, r²SCAN single point with Bader charges (12 atoms, 6×6×6 k-mesh): 23 s on 4 vCPUs (Intel Xeon)."]}}